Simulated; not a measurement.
{"property": "formation energy and charge levels of a defect in a 2D semiconductor or insulator", "host": "monolayer WS₂ (2H)", "formula": "WS2", "defect": "Ga on a site of S", "symbol": "Ga_S", "series": ["Atoms on a site of S, in monolayer WS₂, with what is put in changing", "Monolayers with Ga on the site of an anion, with the host changing"], "method": "Plane-wave PAW DFT in our DFT code, on a free-standing monolayer that repeats only in its plane, with no symmetry and no vibrations. r²SCAN+rVV10 made 74 rough relaxations in a cell of 48 sites at one k-point, from different sites, remade bonds, random moves and net spins, and from the lowest neutral shapes among 120 relaxations in the learned potential PET-MAD and in another. r²SCAN+rVV10 relaxed the lowest few at each charge in the main cell of 108 sites at Γ, and HSE06, which has no dispersion here, relaxed the lowest few of those, and each charge's shape at the next. r²SCAN+rVV10 also tried HSE06's lowest. rev-vdW-DF2 relaxed only r²SCAN+rVV10's lowest, or failing that HSE06's. Each of these three functionals has its own lattice, which is held. Forces were brought under 0.025 eV/Å. The charges from −2 to +2 were tried. The screened hybrid is a single point on HSE06's structure. It is r²SCAN with a share of exact exchange that follows the sheet's calculated screening, from 7% at short range to 100% at long range. Spin–orbit coupling is only in the values that name it, which are single points with any moment along the normal. Each listed charge's lowest state in the main cell was tested by our DFT code's search for lower electronic states. A charged cell is corrected to a lone defect by our own form of the dielectric-slab correction (after Komsa and others, Phys. Rev. X 4, 031044), with r²SCAN+rVV10's static polarisabilities and the far atoms' potentials. The large cell has 243 sites.", "lab_check_and_known_error": "This kind missed its lab check for levels, sites and ionisation energies, and passed it for the type of doping. The levels were measured by tunnelling in Mo and W dichalcogenides on substrates, while these sheets are free, and are themselves uncertain by 0.1 to 0.35 eV. With spin–orbit shifts added, HSE06's one-electron levels missed 21 measured depths by 0.30 eV on average (14% of the gap, against a mark of 10%), mostly by being shallower, and ordered 87% of clearly different pairs rightly. Its charge transition levels missed 12 by 0.29 eV (15%), the screened hybrid's by 0.27 (14%), and both ordered only 55% rightly. HSE06 had the measured type of doping in 24 of 26 cases, and the site, shape or spin in 10 of 14, some of them measured on thicker crystals, and two hosts' ionisation energies missed by 3% on average. Before doubtful measurements were set aside those were 25 of 29, 10 of 15 and, for three hosts, 6%. No formation energy was checked against a measurement. In r²SCAN+rVV10, and mostly in Mo and W dichalcogenides, a cell about twice as large moved formation energies and levels by 0.02 eV on average (under 1% of the mean energy or gap), though a shallow carrier's can move by 0.2. In that functional VASP repeated 49 formation energies to 0.02 eV on average (0.7% of their mean size), and 99 levels to under 0.01 eV (0.3% of the gap). In 59 cases from across this kind, a search with three times the starts found an HSE06 state that was over 0.1 eV lower (4% of a typical gap) at 10 of 195 charges, by up to 0.85 eV, though at none in a Mo or W dichalcogenide.", "definitions": "A defect counts as named while its guests stay near their sites and no other atom leaves its own by most of a bond. Other defects of the same atoms, such as swaps, weren't searched in full. Charge transition levels are thermodynamic, between the lowest shapes and spins found at each charge, and include the weakly screened energy of charging a sheet in vacuum. Of the band gaps, only the screened hybrid's and G₀W₀'s have that energy too, so a level just beyond another method's edge (a negative depth) can be inside a free sheet's gap. The screened hybrid's depths can be a few tenths of an eV too large, as its gap is mostly wider than G₀W₀'s and lacks spin–orbit coupling. A substrate or a dielectric would narrow the gap, and make donors and acceptors shallower. A carrier spreads over the cell if its mean weight on the outer half of the atoms is over 60% of that on all. A charge that is only such a carrier isn't counted, and a method that doesn't hold a charge has no value for its levels. A defect that is positive at mid-gap acts as a donor, and one that is negative as an acceptor, while a neutral one may still be a deep trap. There two charges are given where a level lies within 0.1 eV, and a neutral defect's spread carrier counts as given up. The screening length is 2π times the in-plane polarisability. One-electron levels are Kohn–Sham eigenvalues above that method's valence band, aligned by the far atoms with no charge correction. They're among the ten bands on either side of the last filled one, less those that spread over the cell. Without spin or spin–orbit coupling each holds two electrons. HSE06's solid reservoirs have r²SCAN+rVV10's cells, which are scaled to its own minimum unless they hold layers, chains or molecules. In a limit that is rich in one of the host's elements, the monolayer sets the other's, and no further compound is considered. A method in which the monolayer is unstable against its elements has no such limits. Heights count from the bent sheet, and nearest atoms are in Å from the defect's middle, with z along the normal. Moments are Hirshfeld's. A small v is a vacancy.", "notes": ["At the charge +2, r²SCAN+rVV10 didn't hold a further hole at the defect."], "host_values": {"lattice_constants_Å": {"HSE06": [3.159], "r²SCAN+rVV10": [3.17], "rev-vdW-DF2": [3.173]}, "bonds_in_HSE06_Å": {"W–S": [2.4]}, "band_gap_eV": {"HSE06": 2.36, "screened hybrid": 2.93, "r²SCAN+rVV10": 1.97, "rev-vdW-DF2": 1.86, "r²SCAN+rVV10 with spin–orbit coupling": 1.71, "G₀W₀ from r²SCAN, on HSE06's structure": 2.7}, "valence_band_from_the_vacuum_eV": {"HSE06": -6.11, "screened hybrid": -6.43, "r²SCAN+rVV10": -5.95, "rev-vdW-DF2": -5.93, "r²SCAN+rVV10 with spin–orbit coupling": -5.72}, "static_screening_length_in_r²SCAN+rVV10_Å": 37.7, "formation_energy_eV_per_formula_unit": {"HSE06": -2.74, "r²SCAN+rVV10": -2.55, "rev-vdW-DF2": -2.49}}, "formation_energy_when_neutral_eV": {"from solid Ga (Cmce) and α-S": {"HSE06": 3.7, "r²SCAN+rVV10": 3.85, "rev-vdW-DF2": 3.42, "r²SCAN+rVV10 in the large cell": 3.85}, "on the two limits": "They are lower bounds, since a guest's own compounds with the host's elements may form first, which can raise them by several eV.", "W-rich, with Ga from solid Ga (Cmce)": {"HSE06": 2.33, "r²SCAN+rVV10": 2.57, "rev-vdW-DF2": 2.17}, "S-rich, with Ga from solid Ga (Cmce)": {"HSE06": 3.7, "r²SCAN+rVV10": 3.85, "rev-vdW-DF2": 3.42}}, "charge_with_the_Fermi_level_at_mid_gap": {"HSE06": "0", "screened hybrid": "0", "r²SCAN+rVV10": "0", "rev-vdW-DF2": "0"}, "charges_stable_within_the_gap": {"HSE06": [1, 0, -1], "screened hybrid": [1, 0, -1]}, "charge_transition_levels": [{"transition": "(+1/0)", "from_the_vacuum_eV": {"HSE06": -5.34, "screened hybrid": -5.4, "r²SCAN+rVV10": -5.4, "rev-vdW-DF2": -5.39, "r²SCAN+rVV10 with spin–orbit coupling": -5.39, "r²SCAN+rVV10 in the large cell": -5.4}, "above_the_valence_band_eV": {"HSE06": 0.77, "screened hybrid": 1.03, "r²SCAN+rVV10": 0.55, "rev-vdW-DF2": 0.54, "r²SCAN+rVV10 with spin–orbit coupling": 0.33, "r²SCAN+rVV10 in the large cell": 0.55}, "below_the_conduction_band_eV": {"HSE06": 1.59, "screened hybrid": 1.9, "r²SCAN+rVV10": 1.42, "rev-vdW-DF2": 1.32, "r²SCAN+rVV10 with spin–orbit coupling": 1.38, "r²SCAN+rVV10 in the large cell": 1.42}}, {"transition": "(0/-1)", "from_the_vacuum_eV": {"HSE06": -4.3, "screened hybrid": -4.35, "r²SCAN+rVV10": -4.36, "rev-vdW-DF2": -4.34, "r²SCAN+rVV10 with spin–orbit coupling": -4.34, "r²SCAN+rVV10 in the large cell": -4.36}, "above_the_valence_band_eV": {"HSE06": 1.81, "screened hybrid": 2.08, "r²SCAN+rVV10": 1.59, "rev-vdW-DF2": 1.59, "r²SCAN+rVV10 with spin–orbit coupling": 1.38, "r²SCAN+rVV10 in the large cell": 1.59}, "below_the_conduction_band_eV": {"HSE06": 0.55, "screened hybrid": 0.85, "r²SCAN+rVV10": 0.38, "rev-vdW-DF2": 0.28, "r²SCAN+rVV10 with spin–orbit coupling": 0.33, "r²SCAN+rVV10 in the large cell": 0.38}}, {"transition": "(-1/-2)", "from_the_vacuum_eV": {"HSE06": -3.26, "screened hybrid": -3.36, "r²SCAN+rVV10": -3.42, "rev-vdW-DF2": -3.3, "r²SCAN+rVV10 with spin–orbit coupling": -3.41, "r²SCAN+rVV10 in the large cell": -3.45}, "above_the_valence_band_eV": {"HSE06": 2.85, "screened hybrid": 3.07, "r²SCAN+rVV10": 2.53, "rev-vdW-DF2": 2.63, "r²SCAN+rVV10 with spin–orbit coupling": 2.31, "r²SCAN+rVV10 in the large cell": 2.51}, "below_the_conduction_band_eV": {"HSE06": -0.49, "screened hybrid": -0.15, "r²SCAN+rVV10": -0.55, "rev-vdW-DF2": -0.77, "r²SCAN+rVV10 with spin–orbit coupling": -0.6, "r²SCAN+rVV10 in the large cell": -0.53}}], "agreement_of_the_methods": "HSE06, r²SCAN+rVV10 and rev-vdW-DF2 agree on the sign of the formation energy from the elements, and span 0.43 eV, or 11% of the largest. HSE06, screened hybrid, r²SCAN+rVV10 and rev-vdW-DF2 agree on its charge at mid-gap. From the vacuum, the 4 functionals' (+1/0) levels span 0.06 eV, or 3% of HSE06's gap. From the vacuum, the 4 functionals' (0/-1) levels span 0.06 eV, or 3% of HSE06's gap. From the vacuum, the 4 functionals' (-1/-2) levels span 0.16 eV, or 7% of HSE06's gap.", "states": [{"charge": 1, "method": "HSE06", "net_spin_μB": 0, "structure": "One Ga lies 1.35 Å outwards and 0.28 Å sideways from a site of S, with 3 W at 3.36, 3.40 and 3.59 Å.", "Bader_charges_e": ["Ga +0.60"], "one_electron_levels_in_the_gap_eV": {"HSE06": ["1.53 (×2): empty, 63% on W, 31% on S, 6% on Ga"], "r²SCAN+rVV10 with spin–orbit coupling": ["0.81 (×2): empty", "0.95 (×2): empty"]}, "charge_correction_eV": 0.86, "nearest_atoms": ["Ga 0.13 -0.05 2.83", "W -1.65 0.93 -0.12", "W -0.13 -1.70 -0.13", "W 1.39 0.93 -0.13", "S 1.40 2.70 1.49", "S -1.66 -2.60 1.49", "S 1.41 -2.60 1.49", "S 2.93 0.05 1.49", "S -3.19 0.05 1.49", "S -1.66 2.71 1.49", "S -0.13 0.05 -1.72"]}, {"charge": 0, "method": "HSE06", "net_spin_μB": 1, "structure": "One Ga lies 1.08 Å outwards and 0.12 Å sideways from a site of S, with 3 W at 3.22 (×2) and 3.24 Å.", "largest_moments_μB": ["W 0.39", "W 0.37", "W -0.06", "Ga 0.05"], "Bader_charges_e": ["Ga +0.48"], "one_electron_levels_in_the_gap_eV": {"HSE06": ["0.82: up, filled, 63% on W, 31% on S, 6% on Ga", "1.78: up, empty, 62% on W, 29% on S, 9% on Ga", "1.86 (×2): down, empty, 61% on W, 30% on S, 10% on Ga"], "r²SCAN+rVV10 with spin–orbit coupling": ["0.60: filled", "1.13 (×2): empty", "1.25: empty"]}, "nearest_atoms": ["Ga 0.06 -0.03 2.58", "W -1.55 0.88 -0.10", "W -0.11 -1.76 -0.13", "W 1.48 0.97 -0.13", "S -1.57 2.68 1.50", "S 1.45 -2.63 1.49", "S -3.11 0.00 1.50", "S 3.01 0.05 1.49", "S 1.49 2.72 1.50", "S -1.62 -2.66 1.50", "S -0.04 0.02 -1.70"]}, {"charge": -1, "method": "HSE06", "net_spin_μB": 2, "structure": "One Ga lies 0.87 Å outwards from a site of S, with 3 W at 3.06 Å.", "largest_moments_μB": ["W 0.48", "W 0.48", "W 0.48", "Ga 0.14"], "Bader_charges_e": ["Ga +0.33"], "one_electron_levels_in_the_gap_eV": {"HSE06": ["0.20: up, filled, 44% on Ga, 38% on W, 19% on S", "1.04 (×2): up, filled, 62% on W, 29% on S, 9% on Ga", "0.59: down, filled, 45% on Ga, 39% on W, 16% on S", "2.17 (×2): down, empty, 60% on W, 29% on S, 11% on Ga"], "r²SCAN+rVV10 with spin–orbit coupling": ["0.10: filled", "0.42: filled", "0.78: filled", "0.88: filled", "1.42: empty", "1.53: empty"]}, "charge_correction_eV": 0.81, "nearest_atoms": ["Ga 0.00 0.00 2.37", "W 0.00 -1.79 -0.10", "W 1.56 0.90 -0.10", "W -1.55 0.90 -0.10", "S -1.55 2.68 1.51", "S 1.55 -2.68 1.51", "S 3.09 0.00 1.51", "S 1.55 2.68 1.51", "S -3.09 0.00 1.51", "S -1.54 -2.68 1.51", "S 0.00 0.00 -1.66"], "next_states_found": [{"higher_by_eV": {"HSE06": 0.1}, "net_spin_μB": 0, "structure": "One Ga lies 0.89 Å outwards and 0.21 Å sideways from a site of S, with 3 W at 3.01 and 3.09 (×2) Å."}, {"higher_by_eV": {"HSE06": 0.13}, "net_spin_μB": 2, "structure": "One Ga lies 0.34 Å outwards and 0.08 Å sideways from a site of S, with 3 W at 2.65 and 2.69 (×2) Å."}]}, {"charge": -2, "method": "HSE06", "net_spin_μB": 1, "structure": "One Ga lies 0.25 Å outwards from a site of S, with 3 W at 2.61 Å.", "largest_moments_μB": ["Ga 0.62", "W 0.07", "W 0.07", "W 0.07"], "Bader_charges_e": ["Ga +0.18"], "one_electron_levels_in_the_gap_eV": {"HSE06": ["0.10: up, filled, 56% on W, 43% on S", "1.05: up, filled, 55% on Ga, 27% on W, 18% on S", "1.10 (×2): up, filled, 56% on W, 27% on S, 17% on Ga", "0.12: down, filled, 56% on W, 43% on S", "1.24 (×2): down, filled, 57% on W, 27% on S, 16% on Ga"], "r²SCAN+rVV10 with spin–orbit coupling": ["0.77: filled", "0.88 (×2): filled", "0.99: filled", "1.03: filled"]}, "charge_correction_eV": 3.18, "nearest_atoms": ["Ga 0.00 0.00 1.79", "W 0.00 -1.86 -0.04", "W 1.61 0.93 -0.04", "W -1.61 0.93 -0.04", "S 0.00 0.00 -1.54", "S 1.57 -2.72 1.54", "S 3.14 0.00 1.55", "S 1.57 2.72 1.54", "S -3.14 0.00 1.54", "S -1.57 -2.72 1.54", "S -1.57 2.72 1.54"], "next_states_found": [{"higher_by_eV": {"HSE06": 0.21}, "net_spin_μB": 1, "structure": "One Ga lies 0.70 Å outwards and 0.06 Å sideways from a site of S, with 3 W at 2.92 Å."}]}], "run_times": ["r²SCAN+rVV10 single point in our DFT code (48 atoms): 13 s on 4 vCPUs (AMD EPYC).", "r²SCAN+rVV10 rough relaxations of the search, up to eight in turn, in our DFT code, 19 runs (48 atoms): 63 to 2,705 s each on 4 vCPUs (AMD EPYC, Intel Xeon).", "relaxations with a learned potential, and not DFT (48 atoms): 6 s on one shared H100.", "relaxations with the learned potential PET-MAD, and not DFT (48 atoms): 136 s on 16 vCPUs (AMD EPYC).", "r²SCAN+rVV10 single point in our DFT code, 6 runs (108 atoms): 21 to 191 s each on 16 vCPUs (AMD EPYC, Intel Xeon).", "r²SCAN+rVV10 relaxation in our DFT code, 9 runs (108 atoms): 37 to 722 s each on 16 vCPUs (AMD EPYC, Intel Xeon).", "HSE06 single point in our DFT code (108 atoms): 15 s on one H200.", "HSE06 relaxation in our DFT code, 13 runs (108 atoms): 10 to 37 s each on one H200.", "HSE06 search for a lower electronic state in our DFT code, 4 runs (108 atoms): 25 to 31 s each on one H200.", "r²SCAN+rVV10 search for a lower electronic state in our DFT code, 6 runs (108 atoms): 135 to 762 s each on 16 vCPUs (AMD EPYC, Intel Xeon).", "screened hybrid single point in our DFT code (108 atoms): 20 s on one H200.", "screened hybrid single point with a search for a lower electronic state in our DFT code, 4 runs (108 atoms): 28 to 80 s each on one H200.", "rev-vdW-DF2 single point in our DFT code (108 atoms): 19 s on 16 vCPUs (AMD EPYC).", "rev-vdW-DF2 relaxation with a search for a lower electronic state in our DFT code, 4 runs (108 atoms): 78 to 162 s each on 16 vCPUs (AMD EPYC, Intel Xeon).", "r²SCAN+rVV10 spin–orbit single point in our DFT code (108 atoms): 9 s on one H200.", "r²SCAN+rVV10 spin–orbit single point with a search for a lower electronic state in our DFT code, 4 runs (108 atoms): 14 to 30 s each on one H200.", "r²SCAN+rVV10 single point in our DFT code (243 atoms): 12 s on one H100.", "r²SCAN+rVV10 relaxation in our DFT code, 4 runs (243 atoms): 13 to 24 s each on one H200.", "HSE06 search for a lower electronic state in our DFT code (108 atoms): 67 s on one H100."]}